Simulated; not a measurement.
{"formula": "BaZnOS", "space_group": "Cmcm", "property": "Seebeck coefficient against doping and temperature", "of": {"carriers": "holes"}, "method": {"name": "Boltzmann equation at a constant relaxation time, on HSE06's bands with spin–orbit coupling, as our own script fitted them to its levels and r²SCAN's", "program": "The DFT code and BoltzTraP2 26.3.1"}, "notes": ["BoltzTraP2 interpolated the bands from 193 k-points that symmetry leaves distinct, and misses further points near the edges by about 1 meV.", "Each mass is that of one parabolic band with as many holes and the same conductivity or Seebeck coefficient.", "The values without an axis are for grains of all orientations side by side.", "While one sign of carrier conducts, the coefficient depends on how the relaxation time changes with energy, and not on its length. The second set of values has scattering in proportion to the density of states, which in doped crystals missed measurements by more, nearly always falling short, and sometimes had the wrong sign.", "Doping only moves the Fermi level in the static crystal's bands, which is crude at 10²¹ per cm³. Phonon drag and polarons are left out, and whether the crystal can be so doped or so heated isn't calculated.", "The remaining notes are on the crystal's structure and ground state.", "The gap in r²SCAN is typically 20 to 30% too narrow, by our tests."], "caution": "Some of these results are doubtful; see the notes after them.", "structure": {"cell": {"a": 3.954, "b": 12.904, "c": 6.124}, "sites": [["Ba", "4c", 0, 0.3926, 0.25], ["Zn", "4c", 0, 0.0971, 0.25], ["O", "4a", 0, 0, 0], ["S", "4c", 0, 0.6918, 0.25]], "relaxed_in": "r²SCAN", "starting_structure": "a measured one from the Crystallography Open Database"}, "values": {"net_doping_per_cm3": [1e+18, 1e+19, 1e+20, 1e+21], "seebeck_coefficient_microvolt_per_K": {"300 K": [489, 294, 122, 34], "600 K": [583, 386, 198, 74], "900 K": [645, 448, 256, 113]}, "seebeck_coefficient_with_scattering_by_density_of_states_microvolt_per_K": {"300 K": [432, 240, 80, 6], "600 K": [524, 327, 142, 17], "900 K": [577, 379, 188, 36]}, "seebeck_coefficient_by_axis_microvolt_per_K": {"a": {"300 K": [497, 302, 133, 43], "600 K": [600, 403, 216, 98], "900 K": [675, 478, 288, 152]}, "b": {"300 K": [496, 301, 129, 40], "600 K": [594, 396, 209, 80], "900 K": [657, 459, 267, 118]}, "c": {"300 K": [486, 291, 118, 30], "600 K": [576, 379, 191, 63], "900 K": [634, 436, 244, 97]}}, "conductivity_over_relaxation_time_1e18_per_ohm_m_s": {"300 K": [0.035, 0.35, 3.2, 21], "600 K": [0.03, 0.3, 2.9, 21], "900 K": [0.027, 0.26, 2.5, 20]}, "conductivity_over_relaxation_time_by_axis_1e18_per_ohm_m_s": {"a": {"300 K": [0.013, 0.13, 1.3, 11], "600 K": [0.013, 0.13, 1.3, 12], "900 K": [0.012, 0.12, 1.2, 12]}, "b": {"300 K": [0.02, 0.2, 1.9, 15], "600 K": [0.019, 0.19, 1.8, 15], "900 K": [0.017, 0.17, 1.7, 14]}, "c": {"300 K": [0.072, 0.71, 6.4, 37], "600 K": [0.06, 0.59, 5.5, 36], "900 K": [0.05, 0.5, 4.7, 33]}}, "fermi_level_below_the_valence_band_top_eV": {"300 K": [-0.08, -0.02, 0.07, 0.29], "600 K": [-0.23, -0.1, 0.03, 0.28], "900 K": [-0.39, -0.21, -0.02, 0.25]}, "conductivity_mass_in_electron_masses": {"300 K": [0.81, 0.81, 0.88, 1.3], "600 K": [0.93, 0.93, 0.98, 1.4], "900 K": [1.1, 1.1, 1.1, 1.4]}, "seebeck_mass_in_electron_masses": {"300 K": [0.97, 0.97, 0.99, 1.2], "600 K": [1.0, 1.0, 1.0, 1.3], "900 K": [1.1, 1.1, 1.1, 1.4]}, "highest_power_factor_over_relaxation_time_1e10_W_per_m_K2_s": {"300 K": 4.8, "600 K": 12, "900 K": 25}, "doping_at_that_power_factor_per_cm3": {"300 K": 8e+19, "600 K": 2e+20, "900 K": 1e+21}, "seebeck_coefficient_at_that_power_factor_microvolt_per_K": {"300 K": 139, "600 K": 144, "900 K": 113}, "gap_of_these_bands_eV": 3.4}, "ground_state": {"method": "r²SCAN", "program": "dft", "energy_above_hull_meV_per_atom": 0, "magnetic_order": "none"}, "notes_on_the_results": {"notes": ["The bands are r²SCAN's, corrected by a fit to HSE06's own levels at 48 k-points. Near the edges the fit misses a point that is left out of it by about 4 meV, on average.", "The bands have a gap of 3.40 eV, against a gap of 2.68 eV in r²SCAN with spin–orbit coupling.", "Within 0.3 eV of their top, the valence bands have maxima at Γ (one valley).", "The highest power factor is sought among the dopings of 10¹⁷ to 10²¹ per cm³ that give the coefficient the carriers' own sign, and leave the Fermi level within 0.5 eV of the gap. At 900 K it is still rising at one of those limits."], "on_the_method": {"known_error": "In our only tests with gaps over 1 eV in r²SCAN, on three oxides and TiCoSb, whose gaps reach 2.2 eV, it fell short of all 14 measured coefficients, typically by a third."}}, "run_times": {"this_property": ["r²SCAN+SOC single point with band energies, 3 runs (8 atoms, 60 k-points): from 14 s (bands at 56 k-points) to 20 s (bands at 66 k-points) on 16 vCPUs (AMD EPYC), summing to 49 s.", "r²SCAN+SOC single point with band energies, 2 runs (8 atoms, 60 k-points): 14 s (bands at 8 k-points) and 22 s (bands at 12 k-points) on 4 vCPUs (AMD EPYC).", "Gaussian-process model of a hybrid's correction to the bands, 3 runs: 1 to 2 s each on 4 vCPUs (AMD EPYC), summing to 4 s.", "HSE06+SOC single point with band energies, 2 runs (8 atoms, 45 k-points, light settings): 78 s (bands at 20 k-points) and 84 s (bands at 16 k-points) on 16 vCPUs (AMD EPYC).", "BoltzTraP2, band interpolation and Boltzmann transport (8 atoms, 7 bands, 193 irreducible k-points): 4 s on 4 vCPUs (AMD EPYC).", "BoltzTraP2, band interpolation and search for valleys (8 atoms, 7 bands, 193 irreducible k-points): 3 s on 4 vCPUs (AMD EPYC).", "Together these used 59 vCPU-minutes."]}}